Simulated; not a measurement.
{"formula": "Mg5Pd2", "space_group": "P6_3/mmc", "property": "surface energy and work function", "of": {"face": "(0 0 0 1)", "termination": "half a plane of Mg, with 3 Mg at 0.51 Å beneath it as cut"}, "method": {"name": "r²SCAN on a slab", "program": "dft", "known_error": "In our r²SCAN tests, work functions were 0.2 eV too low on average and up to 0.7 (37 faces of 16 crystals), and five elements' mean surface energies within 21% of measurement; compounds' are untested."}, "notes": ["The surface stress is rough: in our test on one face of a metal, it went from 0.8 to 1.9 N/m with the mesh and the thickness.", "The cut leaves half of one plane on each side, and a face that ends in a whole plane can have very different values.", "The cut breaks 32.3 Mg–Mg (2.94 to 3.24 Å) and 13.8 Mg–Pd (2.74 to 2.75 Å) bonds per nm², for the two new faces together.", "The slab is bare and stoichiometric. A learned potential (PET-OMat) chose its cut and starting positions, from which r²SCAN relaxed it. A reconstruction may have been missed, and no other thickness was tried."], "caution": "The crystal's structure or ground state is in some doubt; see the notes after the results.", "structure": {"cell": {"a": 8.667, "c": 8.125}, "sites": [["Mg", "2a", 0, 0, 0], ["Mg", "6h", 0.5403, 0.0806, 0.25], ["Mg", "12k", 0.1931, 0.3862, 0.0627], ["Pd", "2c", "1/3", "2/3", 0.25], ["Pd", "6h", 0.8772, 0.7544, 0.25]], "relaxed_in": "r²SCAN", "starting_structure": "a measured one from the Crystallography Open Database", "slab": {"atoms": 112, "thickness_A": 16.2, "surface_cell": {"a": 8.67, "b": 15.01, "gamma": 90.0}}}, "values": {"surface_energy_J_per_m2": 0.88, "work_function_eV": 3.37, "tensile_surface_stress_averaged_over_directions_N_per_m": 1.3, "outer_atoms_move_out_from_slab_middle_A": {"Mg": -0.12}}, "ground_state": {"method": "r²SCAN", "program": "dft", "energy_above_hull_meV_per_atom": 0, "magnetic_order": "none"}, "notes_on_the_results": {"notes": ["Another cut of this face gives 0.89 J/m², as the mean of its two sides.", "The remaining notes are on the crystal's structure and ground state.", "Learned potentials relaxed some other structures of this formula and put them higher, and DFT didn't calculate them, so one may still be lower."]}, "run_times": {"this_property": ["The learned potential PET-OMat, first guess at the structure, which DFT may not use (28 atoms): 9 s on 4 vCPUs (Intel Xeon).", "The learned potential PET-OMat, screening and relaxations of candidate slabs, 4 runs: from 92 s (at most 162 atoms, 3 faces) to 4.2 min (at most 112 atoms, 10 faces) on 16 vCPUs, summing to 11 min.", "r²SCAN relaxation in a fixed cell, 6 runs (cell with vacuum, 4 steps): from 43 s (56 atoms, 25 k-points) to 4.2 min (112 atoms, 12 k-points) on 16 vCPUs (AMD EPYC), summing to 12 min.", "r²SCAN single point, 11 runs: from 14 s (28 atoms, 392 k-points) to 3.7 min (112 atoms, 20 k-points, cell with vacuum) on 16 vCPUs (AMD EPYC), summing to 18 min.", "Together these used 11 vCPU-hours.", "These runs were for 6 cuts of its faces together."]}}